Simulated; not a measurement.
{"formula": "C12H8N2O4Se", "space_group": "C2/c", "property": "band gap", "method": {"name": "HSE06, without phonons or spin–orbit coupling, but for the values that name the coupling", "program": "dft", "known_error": ""}, "notes": ["Coordinates of k are in the reciprocal axes of the conventional cell."], "structure": {"cell": {"a": 7.058, "b": 14.089, "c": 11.348, "beta": 99.61}, "sites": [["C", "8f", 0.0881, 0.1538, 0.01], ["C", "8f", 0.1494, 0.1784, 0.1291], ["C", "8f", 0.1507, 0.0719, 0.9603], ["C", "8f", 0.1624, 0.4648, 0.8478], ["C", "8f", 0.2223, 0.4874, 0.968], ["C", "8f", 0.2272, 0.3821, 0.7992], ["H", "8f", 0.0991, 0.2432, 0.1646], ["H", "8f", 0.1016, 0.0559, 0.8669], ["H", "8f", 0.1698, 0.449, 0.5053], ["H", "8f", 0.1819, 0.3643, 0.7059], ["O", "8f", 0.0754, 0.2948, 0.525], ["O", "8f", 0.1339, 0.184, 0.6588], ["N", "8f", 0.0489, 0.2148, 0.5631], ["Se", "4e", 0, 0.4475, 0.25]], "relaxed_in": "r²SCAN+rVV10", "starting_structure": "a measured one from the Crystallography Open Database"}, "values": {"band_gap_eV": 2.43, "gap_type": "direct", "valence_top_at": "zone-boundary point k = (0, 1, 0)", "conduction_bottom_at": "zone-boundary point k = (0, 1, 0)", "least_direct_gap_eV": 2.43, "band_gap_with_spin_orbit_eV": 2.43}, "ground_state": {"method": "r²SCAN+rVV10", "program": "dft", "energy_above_hull_meV_per_atom": 483, "band_gap_eV": 1.73, "magnetic_order": "none"}, "notes_on_the_results": {"notes": ["Spin–orbit coupling doesn't change the gap in r²SCAN on this structure, and so is taken not to change HSE06's."]}, "run_times": {"this_property": ["HSE06 single point with band energies (54 atoms, 24 k-points, bands at 4 k-points): 35 s on 32 vCPUs (AMD EPYC).", "r²SCAN single point, 2 runs (54 atoms): 7 s (24 k-points) and 14 s (80 k-points) on 16 vCPUs (AMD EPYC).", "r²SCAN single point with band energies, 2 runs (54 atoms, 24 k-points): 8 s (bands at 5 k-points) and 18 s (bands at 34 k-points) on 16 vCPUs (AMD EPYC).", "r²SCAN+SOC single point with band energies (54 atoms, 24 k-points, with a search for the band edges over many further k-points): 30 s on 16 vCPUs (AMD EPYC).", "Together these used 39 vCPU-minutes.", "Of these, the runs added for a study of the band edges with spin–orbit coupling (methods run: r²SCAN, r²SCAN+SOC) used 21 vCPU-minutes.", "A calculation may also rest on runs that weren't added for it."]}}